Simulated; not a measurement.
{"formula": "CeRhSn2", "space_group": "Cmcm", "property": "orbital make-up of the electronic states", "method": {"name": "r²SCAN, with Löwdin's projections of the states", "program": "our DFT code", "known_error": "In our tests on 61 crystals, our DFT code and VASP agreed within 0.05 eV on a centre and 1 point on a share nine times in ten, but another choice of orbitals often changes a share by 10 to 60% of itself, and typically moves a centre by 0.1 eV, or by 0.3 for an early metal's d and 0.7 for a metal's p."}, "notes": ["Our DFT code projects the states on free atoms' orbitals, made orthogonal by Löwdin's method, and our own script averages over energy, so counts and shares are approximate.", "A shell's centre is the mean energy of the middle 80% of its filled states, over all its element's atoms, and its marks are the means around their 10% and 90% points. Its count includes its share of the bonds, so a formally empty shell has one too.", "Energies are from the Fermi level, and states are counted down to −12 eV, or −17 for Ce 5d, Sn 5s and Sn 5p. A shell may have gaps between its marks, so its centre is a mean and needn't be a level. Weight in a distant band can pull a mark far out, and the centre too.", "Densities of states are of both spins, and are converged to about 5%, except beside narrow peaks and in dips. Those at the Fermi level are averaged over about 0.1 eV, so beside a steep edge they take in its tail.", "The rest of the states lies in shells that aren't named, such as most elements' outer s, or in no orbital, as between the atoms. Most metals' empty p shells aren't projected on, so their neighbours' counts and shares take in part of that weight.", "The d shell of Ce is wide enough to take in part of the neighbours' states, so its weight in the filled states and at the Fermi level can be too high.", "These states are calculated without spin–orbit coupling, which would split Ce 4f and Sn 5p.", "The remaining notes are on the crystal's structure and ground state.", "r²SCAN leaves the 4f electron of trivalent Ce at the Fermi level, which can make an insulator a metal. A partly filled 4f shell has several states in r²SCAN, and a calculation can end in one that is up to 0.1 eV per atom above the lowest.", "r²SCAN can give a metal moments that are too large, or that the real one lacks, and can choose the wrong order."], "caution": "The crystal's structure or ground state is in some doubt; see the notes after the results.", "values": {"filled_shells": {"Ce 5d": {"electrons_per_atom": 2.1, "centre_eV": -2.35, "lower_mark_eV": -7.1, "upper_mark_eV": -0.4}, "Ce 4f": {"electrons_per_atom": 1.2, "centre_eV": -0.4, "lower_mark_eV": -1.4, "upper_mark_eV": -0.1}, "Rh 4d": {"electrons_per_atom": 8.5, "centre_eV": -2.43, "lower_mark_eV": -4.0, "upper_mark_eV": -1.1}, "Sn 5s": {"electrons_per_atom": 1.3, "centre_eV": -7.6, "lower_mark_eV": -9.5, "upper_mark_eV": -3.7}, "Sn 5p": {"electrons_per_atom": 2.6, "centre_eV": -2.74, "lower_mark_eV": -6.0, "upper_mark_eV": -0.7}}, "states_at_the_fermi_level_per_eV_per_atom": 0.5, "mean_states_per_eV_per_atom_in_ranges_from_the_fermi_level": {"−1.5 to 0 eV": 0.87, "−0.3 to 0 eV": 0.74, "0 to 0.3 eV": 0.5, "0 to 1.5 eV": 1.46}, "shares_at_the_fermi_level_percent": {"Ce 4f": 31, "Sn 5p": 23, "Ce 5d": 22, "Rh 4d": 17, "Sn 5s": 3, "the rest": 4}, "states_at_the_fermi_level_per_eV_per_atom_of_its_element": {"Ce 5d": 0.45, "Ce 4f": 0.62, "Rh 4d": 0.34, "Sn 5s": 0.027, "Sn 5p": 0.23}}, "structure": {"cell": {"a": 4.628, "b": 17.093, "c": 9.646}, "sites": [["Ce", "4a", 0, 0, 0], ["Ce", "4c", 0, 0.2052, 0.25], ["Rh", "8f", 0, 0.3532, 0.5046], ["Sn", "4c", 0, 0.4086, 0.25], ["Sn", "4c", 0, 0.5738, 0.25], ["Sn", "8f", 0, 0.198, 0.5889]], "relaxed_in": "r²SCAN", "starting_structure": "a calculated one from the Materials Project"}, "ground_state": {"method": "r²SCAN", "program": "our DFT code", "energy_above_hull_meV_per_atom": 0, "magnetic_order": "antiferromagnetic", "kind_of_order_is_decided_in_this_method": false}, "notes_on_the_results": {"notes": ["Within 1.5 eV of the Fermi level the density of states, per eV and atom and averaged over about 0.1 eV, is highest (5.62) at the upper end of that range. Within 1.5 eV of the Fermi level it is lowest (0.48) at +0.05 eV.", "The remaining notes are on the crystal's structure and ground state.", "Learned potentials relaxed some other structures of this formula and put them higher, and DFT didn't calculate them, so one may still be lower.", "The magnetic order is undecided, since the lowest states are too close to rank with confidence."]}, "run_times": {"this_property": ["Our DFT code, r²SCAN single point with density of states, with its SCF unconverged (32 atoms, 4×4×4 k-mesh, 448-point k-mesh for the density of states, spin-polarised): 18 min on 16 vCPUs (AMD EPYC).", "Our DFT code, r²SCAN single point with density of states (32 atoms, 4×4×4 k-mesh, 448-point k-mesh for the density of states, spin-polarised): 82 min on 32 vCPUs (AMD EPYC).", "Together these used 49 vCPU-hours."]}}